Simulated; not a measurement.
{"formula": "PbNi2F9", "space_group": "C2", "property": "effective masses", "method": {"name": "r²SCAN+U without spin–orbit coupling or phonons, as the bare bands' conductivity masses, averaged over each edge's carriers at 300 K", "program": "The DFT code and BoltzTraP2 26.3.1"}, "notes": ["A carrier's mass is the harmonic mean over directions.", "The distance to the next band is the least at one k-point, among the states within 0.1 eV of the edge.", "The moments are held in their order, which a real crystal may have lost at 300 K. Another order, even of nearly the same energy, can halve or double a heavy mass.", "Values are capped at 50 mₑ. A heavier mass is only rough, and the interpolation's noise can make it far too light.", "These masses can depend strongly on the U, and with the same U two codes differed by a quarter in one of our tests. Real carriers in such a crystal may hop as small polarons, which are left out.", "The remaining notes are on the crystal's structure and ground state.", "In our tests on five chlorides and bromides, the gap in r²SCAN with a U was up to 1.5 eV too narrow. We have tested no fluoride, whose gap may be several eV too narrow.", "r²SCAN+U can choose the wrong magnetic order, or give one to a crystal that really has none.", "With a U, an order of the d orbitals can distort a crystal far more than it really does."], "caution": "Some of these results are doubtful; see the notes after them.", "values": {"electron_mass_mₑ": 4.2, "electron_masses_by_direction_mₑ": {"along b": 1.8, "along a": 6.3, "normal to the ab plane": "over 50"}, "electron_density_of_states_mass_mₑ": 5.4, "effective_density_of_conduction_states_at_300_K_per_cm3": 3.1e+20, "distance_to_the_next_conduction_band_of_its_spin_eV": 0.1, "hole_mass_mₑ": 15, "hole_masses_by_direction_mₑ": {"along b": 5.5, "along a": "over 50", "normal to the ab plane": "over 50"}, "hole_density_of_states_mass_mₑ": 8.2, "effective_density_of_valence_states_at_300_K_per_cm3": 5.9e+20, "distance_to_the_next_valence_band_of_its_spin_eV": 0.13}, "structure": {"cell": {"a": 16.638, "b": 4.887, "c": 8.644, "beta": 120.85}, "sites": [["Pb", "4c", 0.2479, 0, 0.2463], ["Ni", "4c", 0.0717, 0.0066, 0.7388], ["Ni", "4c", 0.0738, 0.5092, 0.2403], ["F", "2a", 0, 0.6469, 0], ["F", "2b", 0, 0.1436, 0.5], ["F", "4c", 0.0038, 0.6773, 0.3196], ["F", "4c", 0.0047, 0.202, 0.1864], ["F", "4c", 0.1522, 0.8166, 0.3107], ["F", "4c", 0.1542, 0.8634, 0.9886], ["F", "4c", 0.1552, 0.3381, 0.1749], ["F", "4c", 0.1615, 0.3203, 0.8232], ["F", "4c", 0.1627, 0.8337, 0.6806], ["F", "4c", 0.1662, 0.3597, 0.4935]], "relaxed_in": "r²SCAN+U (U = 2.4 eV on Ni)", "starting_structure": "a calculated one, made by putting other elements into a structure from the Materials Project or the Crystallography Open Database and relaxing it with the learned potential PET-OMat"}, "ground_state": {"method": "r²SCAN+U", "program": "dft", "energy_above_hull_meV_per_atom": 59, "magnetic_order": "antiferromagnetic"}, "notes_on_the_results": {"notes": ["Electrons: 1.82 mₑ along b, 6.26 along a and 1700 normal to the ab plane, with a harmonic mean of 4.22. Their density-of-states mass, with all bands and valleys, is 5.39 mₑ. At the edge's own wavevector, the next band of its spin lies 0.18 eV higher. Among the states within 0.1 eV of the edge, that vertical distance falls to about 0.10 eV.", "Holes: 5.46 mₑ along b, 58 along a and 620 normal to the ab plane, with a harmonic mean of 14.9. Their density-of-states mass, with all bands and valleys, is 8.17 mₑ. At the edge's own wavevector, the next band of its spin lies 0.24 eV lower. Among the states within 0.1 eV of the edge, that vertical distance falls to about 0.13 eV.", "HSE06 puts a band edge in another valley, so the masses may differ from these.", "The gap of these bands, 0.30 eV, is well under HSE06's, 1.34, but HSE06 can overstate the gaps of such compounds, so either may be the nearer.", "The real crystal may be a metal, without these band edges.", "The magnetic cell is twice as large as the crystal's primitive cell. That folds the bands, so the next band can be the same one, brought from another wavevector.", "The remaining notes are on the crystal's structure and ground state.", "The crystal's relaxation began in space group P321 with 12 atoms in the primitive cell, and didn't keep that symmetry.", "Against the structure on which the magnetic orders were first compared, the lowest one's relaxation strains the crystal by up to 1.5% and shifts atoms by up to 0.12 Å.", "The ground state's band edges weren't searched for again with spin–orbit coupling, so its gap with that may be too wide."], "on_the_method": {"known_error": "We have no test on magnets or on bands as narrow as its electrons' and holes', whose masses depend strongly on the functional and the U, and whose real carriers often hop as small polarons."}}, "run_times": {"this_property": ["r²SCAN+U single point with band energies, 7 runs (48 atoms, 288 k-points, spin-polarised): from 5.8 min (bands at 36 k-points) to 12 min (bands at 160 k-points) on 16 vCPUs (Intel Xeon), summing to 64 min.", "BoltzTraP2, band interpolation and Boltzmann transport (48 atoms, 14 bands, 164 irreducible k-points): 3 s on 4 vCPUs (AMD EPYC).", "Together these used 17 vCPU-hours."]}}